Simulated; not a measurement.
{"film": "amorphous In–Ga–Zn oxide (In:Ga:Zn = 3:1:2)", "defect": "one H in an oxygen vacancy", "method": "Plane-wave PAW DFT in VASP 6.6.1, with the potentials In_d, Ga_d_GW, Zn, O and H, at 450 eV, in a periodic amorphous cell of about 72 metal atoms, made self-consistent at the one k-point (¼, ¼, ¼). Each run begins with a rough one in PBEsol, which in a charged cell gives a BRMIX warning, as it starts from neutral atoms. Every run is a single point at a structure that r²SCAN relaxed in our DFT code, in a cell that a learned potential had quenched. A defect's structure is a minimum from a search about one site. It needn't be the lowest there, nor its charge the stable one. The cell has one defect for about 100 O, and a uniform background cancels any charge. Its O are matched to the perfect film's by the least movement, which also names any vacant site, and a distance from the defect is from the nearest of that site and its H. r²SCAN and LAK are meta-GGAs, and HSE06 is a screened hybrid. A shift is a core electron's binding energy, as XPS sees it, less its element's mean in the perfect cell. An initial-state shift has no hole, and is that of the depth of r²SCAN's 1s level, for the metals too. A shift with the hole comes from the cost in total energy of taking an electron from one atom's O 1s, In 3d, Ga 2p or Zn 2p shell and out of the cell, while the valence electrons relax, without spin, and the atoms and the other core electrons are held. That cost less the 1s level's depth is set against its mean over eight O, or two atoms of that metal, drawn at random from the perfect cell, and the difference is added to the initial-state shift. A defect's cell is aligned with the perfect one on the levels of the half of the atoms that lie furthest from the defect. The atoms described are any hydroxyl's O, the nearest metal to any H on metal and, where electrons are trapped, the nearby metal or pair of metals whose spheres gain most s electrons in r²SCAN. Beside an H, those must also match the metals that hold the electrons in our DFT code. If that leaves no O or no metal, the most changed one is added, which is that within 4 Å whose 1s level the defect moves most, up or down. In, Ga and Zn count as bonded to O within 2.65, 2.35 and 2.5 Å, and to H within 2.45, 2.2 and 2.25, and H to O within 1.3.", "film's_making": "The film is modelled by 7 cubic, periodic and stoichiometric cells of 168 atoms, with no surface and no hydrogen of their own. A learned potential cooled each from a melt, at 10 K/ps from 1,900 to 700 K, at no pressure. 1 more of this film's cells was dropped for beginning to crystallise. r²SCAN relaxed the cells to zero pressure, though a cube keeps a shear stress of about 1 GPa, and aged them: it put a vacancy (neutral, and +2) or a proton at each O, or a hydride beside each metal atom, relaxed, undid that and relaxed again, and kept any form that was over 0.04 eV lower with no O–O or metal–metal bond. A wider search can still find lower ones. A sputtered or ALD film isn't made so, and its structure may differ.", "known_errors": "An initial-state shift can have the wrong sign beside a defect: in our first 450 or so defects, r²SCAN's hole added 0.4 to 1.0 eV at a hydroxyl, and took 0.3 to 1.0 eV from a metal with trapped electrons, 0.2 ± 0.1 from a hydride's metal and 0.1 ± 0.2 from an O beside a vacancy. Beside a charged defect that was alone, with no free carriers, the shifts would be roughly 0.2 eV higher for each positive charge and lower for each negative one, which can be 100% of them, and that isn't added. The few drawn atoms leave the zero of the shifts with a hole unsure by about 0.04 eV, or 8% of a shift of 0.5 eV. In five defects' cells, a cutoff of 600 eV or four k-points moved r²SCAN's shifts by at most 0.01 eV, or 2% of their mean size. Between gases, such shifts were within about 5% of those of PySCF with all electrons, though each metal had only two or three gases. No larger cell was tried, and no second code has repeated a film.", "lab_check": "Against hydroxyls' measured O 1s shifts in eight crystalline hydroxides and oxyhydroxides, r²SCAN's were 14% (0.16 eV) off on average, mostly too small, which passes our bar of 25%. LAK's and HSE06's were 12% off. In amorphous InGaZnO₄, ZnGa₂O₄ and ZnAl₂O₄, seven separations of O 1s from a metal's line, less the same in that metal's own oxide, were 92% (0.23 eV) off in r²SCAN, which misses that bar, though the sources themselves scatter by 0.1 to 0.3 eV. The shifts of metal–metal bonds in GaSe and InSe had the right sign and were 33% too small, but are too few for a test. No shift at a vacancy or a hydride was checked.", "series": "XPS shifts: single H atoms in oxygen vacancies in amorphous In–Ga–Zn oxide (In:Ga:Zn = 3:1:2)", "cell": {"name": "cell 6, site 148", "atoms_with_no_defect": "In36 Ga12 Zn24 O96", "side_Å": 12.86, "film's_density_g/cm³": 6.19}, "charge": "−1", "hydrogen_is": "H on metal", "metals_about_the_vacant_site_in_the_perfect_film": "InZn2", "atoms_within_4_Å_of_the_defect_or_described_below,_by_their_numbers_in_this_cell,_xyz_in_Å": "the vacant site: 0.24 0.19 -0.34; H 167: 0.00 0.00 0.00; Zn 71: -0.51 0.27 1.53; Zn 58: -1.19 -0.01 -1.47; O 139: 0.94 -0.47 -2.12; In 10: 1.63 -1.34 -0.29; O 125: 1.03 -2.10 1.62; O 83: -1.42 1.87 -1.94; O 108: -1.17 2.10 1.62; O 72: -2.89 0.09 -0.34; O 73: -1.76 -1.17 2.01; O 100: 3.28 0.19 0.06; O 158: 0.89 0.28 3.00; Zn 50: -0.67 -2.79 1.34; In 11: 0.40 2.71 -2.40; O 143: 2.22 2.32 1.14; O 141: 2.35 1.99 -2.10; Ga 37: 3.14 2.01 -0.46; O 135: 0.74 -3.07 -1.38; Zn 67: -2.77 2.04 0.23; O 82: -1.72 -1.37 -2.71; Ga 40: 2.24 0.45 -3.25; In 14: 0.27 -2.20 -3.26; Ga 42: 0.79 -1.54 3.38; In 16: -3.36 -1.68 0.67; O 77: -1.91 -3.31 0.01; O 75: 0.12 4.02 -0.64; In 25: 0.56 3.51 1.59; In 12: 2.97 0.74 2.36; O 101: 0.74 1.24 -4.12; In 17: 3.83 -2.05 -2.54", "about_this_form": ["A wider search in r²SCAN has since found a lower form at this site and charge.", "In r²SCAN this form's highest filled level lies over the conduction edge or within 0.3 eV of it, so in a larger cell the band may take its electrons.", "Its H is bonded as at charge +1, and metals nearby trap the two further electrons. Except in Ga-rich films with no In, such forms nearly always lie over their site's form at +1 in HSE06, even with the Fermi level at the conduction edge."], "atoms": [{"line": "O 1s of atom 139", "is": "the most changed O within 4 Å", "neighbours_(and_how_many_O_each_metal_has)": "Ga at 1.95 Å (4 O), In at 2.15 Å (5 O), In at 2.17 Å (6 O), Zn at 2.28 Å (4 O)", "from_the_defect_Å": 2.02, "in_the_perfect_film": "Ga at 1.85 Å (4 O), In at 2.12 Å (5 O), In at 2.35 Å (6 O), In at 2.38 Å (6 O)", "moved_from_there_Å": 1.54, "initial-state_shift_in_r²SCAN_eV": -0.01, "of_which_the_change_from_the_perfect_film_eV": -0.81, "shift_with_the_hole_eV": {"r²SCAN": -0.4, "LAK": -0.48, "HSE06": -0.41}}, {"line": "Zn 2p of atom 71", "is": "the nearest metal to an H on metal", "neighbours": "O at 1.95, 1.96 and 2.03 Å; H at 1.63 Å; nearest metal Ga at 2.90 Å", "from_the_defect_Å": 1.63, "in_the_perfect_film": "O at 1.94, 1.96, 1.98 and 2.06 Å; nearest metal Ga at 2.94 Å", "moved_from_there_Å": 0.09, "initial-state_shift_in_r²SCAN_eV": 0.78, "of_which_the_change_from_the_perfect_film_eV": 0.76, "shift_with_the_hole_eV": {"r²SCAN": 0.46, "LAK": 0.49, "HSE06": 0.45}}, {"line": "In 3d of atom 17", "is": "a metal with a share of the trapped electrons", "neighbours": "O at 2.09, 2.14 and 2.19 Å; nearest metal Ga at 3.04 Å", "from_the_defect_Å": 4.76, "in_the_perfect_film": "O at 2.03, 2.09, 2.10, 2.12 and 2.32 Å; nearest metal Zn at 2.92 Å", "moved_from_there_Å": 0.38, "s_electrons_gained_in_r²SCAN": 0.17, "initial-state_shift_in_r²SCAN_eV": -0.1, "of_which_the_change_from_the_perfect_film_eV": -0.16, "shift_with_the_hole_eV": {"r²SCAN": -0.83, "LAK": -0.83, "HSE06": -0.91}}], "other_atoms_within_4_Å": {"columns": "the atom (and its neighbours), its distance from the defect in Å, its initial-state shift in r²SCAN, and the change in that from the perfect film, in eV", "rows": ["Zn 58 (4 O and 1 H, was 4 O) 1.84 0.20 0.58", "In 10 (5 O and 1 H, was 6 O) 2.06 0.34 0.42", "O 125 (InGaZn) 2.84 -0.01 0.05", "O 83 (InGaZn, was InGaZn2) 2.85 0.32 0.18", "O 108 (InGaZn2) 2.90 0.55 0.16", "O 72 (InZn3) 2.91 -0.51 0.02", "O 73 (In2Zn2) 2.91 -0.01 0.03", "O 100 (In3Ga) 3.06 0.42 0.01", "O 158 (InGaZn2) 3.14 0.47 0.03", "Zn 50 (4 O) 3.17 0.07 0.03", "In 11 (5 O) 3.26 0.38 -0.03", "O 143 (In2Ga) 3.26 0.05 -0.05", "O 141 (InGa2) 3.28 0.49 -0.25", "Ga 37 (4 O) 3.43 0.24 -0.04", "O 135 (In3Zn) 3.45 -0.36 -0.20", "Zn 67 (5 O, was 6 O) 3.45 -0.20 0.13", "O 82 (InGaZn) 3.45 -0.39 -0.16", "Ga 40 (4 O) 3.53 0.35 -0.06", "In 14 (6 O) 3.77 -0.27 -0.34", "Ga 42 (4 O) 3.80 0.14 0.02", "In 16 (6 O) 3.81 -0.28 0.01", "O 77 (In3Zn) 3.83 -0.41 -0.02", "O 75 (In3Ga) 3.85 0.05 0.09", "In 25 (6 O) 3.85 -0.22 0.02", "In 12 (6 O) 3.86 0.20 -0.03", "O 101 (InGa2) 3.95 -0.35 -0.51"]}, "initial-state_shifts_in_r²SCAN_of_the_cell's_95_O": {"mean_change_from_the_perfect_film_of_the_15_within_4_Å_eV": -0.1, "greatest_eV": {"here": 1.06, "at_the_same_sites_in_the_perfect_film": 1.0}, "number_over_+0.8_eV": {"here": 2, "at_the_same_sites_in_the_perfect_film": 3}}, "rough_addition_to_the_shifts_beside_the_defect_if_it_were_alone,_with_no_background_or_free_carriers,_as_a_point_charge_in_the_film's_calculated_static_permittivity_eV": -0.19, "mean_seconds_for_one_hole_on_16_vCPUs,_with_the_last_two_starting_from_r²SCAN's_orbitals": {"the start in PBEsol": 227, "r²SCAN": 423, "LAK": 546, "HSE06": 2904}, "run_times": ["r²SCAN ground state, with core levels and field gradients, in VASP, 2 runs (168 atoms): 615 to 914 s each on 16 vCPUs (AMD EPYC, Intel Xeon).", "single points with a core hole in r²SCAN, then LAK, then HSE06, in VASP, 3 runs (168 atoms): 2,699 to 5,199 s each on 16 vCPUs (AMD EPYC).", "LAK ground state, with core levels and field gradients, in VASP (168 atoms): 509 s on 16 vCPUs (AMD EPYC).", "HSE06 ground state, with core levels and field gradients, in VASP (168 atoms): 3,114 s on 16 vCPUs (AMD EPYC)."]}